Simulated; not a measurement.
{"material": "amorphous Si₇₇H₁₂N₁₁ at 2.346 g/cm³", "nominal_atomic_percent": {"H": 12.0, "N": 11.0, "Si": 77.0}, "how_its_cells_were_made": "Learned potentials (NEPs) cooled 6 melts of about 109 atoms (starting temperature 2600 to 3100 K) at 5.7 to 26 K/ps, at the stated density. Of several coolings of each, the amorphous one of lowest energy was annealed by the learned potential PET-MAD. The amorphous ones were 4 from NEP89 and 2 from the NEP fitted to PBEsol. VASP, in r²SCAN+rVV10 without spin, then relaxed each glass's atoms at 0 K. Springs hindered gas molecules from forming while it was hot. The density is an input. So fast a quench leaves far more dangling bonds than a real film has, and the composition may really crystallise or unmix.", "cell": "Number 6 of 6. One cell's values scatter about the glass's.", "atoms_in_the_cell": {"H": 12, "N": 12, "Si": 82}, "structure": {"method": "A learned potential's quench, last relaxed in r²SCAN+rVV10 by our DFT code.", "cubic_cell_side_angstrom": 12.068, "positions_angstrom": {"H": [[9.18, 7.36, 5.87], [5.89, 9.54, 0.53], [8.51, 9.06, 6.16], [10.58, 8.35, 4.05], [5.36, 11.35, 4.9], [7.56, 5.68, 6.05], [6.82, 9.96, 10.78], [7.46, 10.55, 4.58], [10.47, 10.6, 4.42], [5.42, 11.75, 7.27], [9.54, 8.61, 8.79], [7.11, 8.46, 9.17]], "N": [[9.12, 11.53, 0.05], [10.0, 5.31, 7.37], [8.89, 12.02, 2.94], [9.97, 6.34, 10.06], [9.53, 8.73, 11.46], [6.58, 11.88, 1.44], [11.89, 8.38, 9.96], [6.15, 8.48, 4.95], [10.03, 9.79, 1.95], [11.85, 11.79, 2.49], [0.3, 5.87, 8.78], [11.83, 10.38, 0.0]], "Si": [[9.79, 4.62, 1.04], [3.15, 10.75, 1.24], [8.61, 0.11, 6.38], [3.04, 3.18, 3.05], [3.96, 2.27, 7.27], [0.17, 3.32, 6.45], [3.2, 7.46, 9.24], [8.26, 0.23, 1.35], [0.45, 7.12, 5.74], [6.15, 10.52, 7.69], [5.48, 1.07, 0.82], [3.43, 5.38, 3.78], [0.17, 4.42, 0.88], [12.0, 4.43, 3.25], [6.24, 5.49, 9.13], [2.59, 10.31, 7.41], [4.39, 8.25, 11.02], [6.51, 7.61, 10.24], [10.75, 11.49, 9.3], [12.01, 1.79, 8.28], [7.37, 4.04, 10.6], [1.7, 1.06, 9.69], [1.27, 6.35, 0.08], [9.46, 2.34, 1.22], [3.15, 4.51, 7.45], [8.93, 5.66, 11.29], [9.87, 4.68, 4.32], [1.19, 9.42, 5.76], [10.16, 2.31, 3.48], [0.54, 11.69, 5.72], [4.47, 1.35, 2.99], [10.33, 11.07, 3.02], [0.51, 7.65, 1.87], [6.32, 4.3, 2.46], [7.21, 9.66, 5.76], [8.16, 2.19, 7.3], [3.96, 11.59, 4.43], [10.74, 5.29, 8.94], [10.11, 10.11, 0.28], [1.15, 1.3, 11.92], [1.22, 6.32, 3.68], [6.86, 11.12, 9.85], [8.36, 1.08, 4.24], [3.88, 1.92, 9.62], [10.37, 8.21, 2.57], [10.67, 3.08, 9.68], [6.2, 8.43, 3.2], [3.69, 10.46, 11.08], [4.55, 8.12, 5.6], [2.03, 10.87, 9.56], [3.89, 3.68, 11.25], [5.03, 6.37, 2.43], [5.98, 3.35, 0.32], [10.84, 0.08, 7.13], [3.52, 7.03, 0.77], [6.34, 5.16, 6.74], [6.33, 2.39, 4.01], [0.96, 7.08, 9.85], [1.03, 5.39, 7.25], [1.15, 2.76, 4.32], [0.1, 10.05, 10.37], [12.05, 0.86, 3.82], [8.14, 7.72, 11.98], [2.55, 8.73, 2.11], [4.37, 8.91, 7.76], [3.03, 9.37, 4.3], [8.16, 7.53, 2.26], [8.52, 2.26, 9.64], [5.04, 0.25, 10.73], [3.95, 5.26, 9.48], [0.72, 11.45, 1.05], [11.28, 2.52, 11.84], [10.19, 8.06, 10.0], [8.35, 5.32, 2.71], [10.28, 6.37, 6.0], [2.8, 0.33, 6.3], [9.86, 3.75, 6.51], [8.87, 0.03, 10.44], [4.29, 5.81, 5.88], [2.24, 3.13, 0.82], [5.62, 10.39, 1.74], [6.11, 2.86, 6.35]]}}, "density": {"method": "It's an input.", "g_per_cm3": 2.35}, "pressure": {"method": "The static pressure at that density, in r²SCAN+rVV10 by our DFT code.", "known_error": "It was within 1.5 GPa of VASP's in 19 films. It depends on the quench, and isn't a prediction of a deposited film's stress.", "gpa": 1.5}, "thermal_conductivity": {"method": "Calculated by the harmonic theory of Allen and Feldman, in r²SCAN+rVV10 without spin, by our plane-wave PAW DFT code. That relaxed the cell's atoms again at its volume, to 0.003 eV/Å, and found its force constants by perturbation theory, at 500 eV and the k-point (¼, ¼, ¼). They were interpolated to 4×4×4 wavevectors. The long-ranged forces of the Born charges are left out in this cell, where the filled and empty levels at that k-point, which may be a defect's, lie within 0.5 eV, and the levels there are smeared by 0.05 eV. A mode's diffusivity sums its couplings to the others by the heat flux, and we gave that sum's delta function a Gaussian's standard deviation of 1.2 meV, which is four spacings of the lower half of the modes. The modes have Bose–Einstein statistics, and the structure is frozen at every temperature. Anharmonicity, the long free paths of sound waves, any electrons' heat and a film's interfaces are left out.", "known_error": "It failed its check, and can read far too low. For 17 films of silicon nitride, silicon and carbon at room temperature, it gave a median 0.7 of the measured value, and 0.4 to 1.0 for eight in ten. It told them apart no better than one constant does. Hydrogenated silicon came out at a third of the measured value, and a bulk diamond-like carbon at under a tenth. Three carbon films read 0.8 to 1.5 at room temperature, and 0.4 to 0.9 at 100 K.", "cautions": ["Some of these results are doubtful; see the notes after them."], "at_300_k_w_per_m_k": 0.692, "along_x_y_and_z_at_300_k_w_per_m_k": [0.637, 0.711, 0.728], "by_temperature_w_per_m_k": {"100 K": 0.403, "150 K": 0.536, "200 K": 0.614, "250 K": 0.662, "300 K": 0.692, "400 K": 0.726, "500 K": 0.743, "600 K": 0.753}, "notes_on_the_results": {"cautions": ["In this cell, halving or doubling the Gaussian changes the value at 100 K by 13%."]}}, "run_times": ["r²SCAN+rVV10 relaxation, perturbation theory and Allen–Feldman sums in our DFT code (106 atoms): 772 s on 16 vCPUs (AMD EPYC)."]}